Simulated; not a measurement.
{"formula": "Ga4SnS7", "space_group": "Pc", "property": "point defect", "of": {"defect": "S vacancy", "site": ["S", "2a", 0.3629, 0.4198, 0.6924]}, "method": {"name": "HSE06 supercell at one k-point, with the atoms held where r²SCAN left them after a search in PBEsol, and corrected for its size", "program": "VASP 6.6.1, with our DFT code for the band gap and the permittivities, and pydefect 0.10.1 for the correction", "known_error": "Seven anion vacancies' levels were 0.5 eV from measured ones on average."}, "notes": ["VASP then ran HSE06 on seven of the defect's structures and on the perfect cell, with the atoms held. Those are the states that were stable in r²SCAN or might become so, and the hybrid hasn't tested any other charge. The valence-band top is the perfect cell's highest level, moved by r²SCAN's step from its k-point to the true top, and the gap of 3.2 eV is HSE06's by our DFT code. These values leave out spin–orbit coupling, which hardly changes the ground state's gap.", "The remaining notes are on the crystal's structure and ground state.", "The gap in r²SCAN is typically 20 to 30% too narrow, by our tests."], "caution": "Some of these results are doubtful; see the notes after them.", "values": {"host_band_gap_eV": 3.24, "stable_charges": [2, 0, -2], "further_charges_may_be_stable": true, "transition_levels": [{"charges": "+2/0", "above_valence_band_eV": 0.9, "below_conduction_band_eV": 2.34}, {"charges": "0/-2", "above_valence_band_eV": 2.57, "below_conduction_band_eV": 0.68}]}, "structure": {"cell": {"a": 7.31, "b": 6.42, "c": 12.515, "beta": 106.36}, "sites": [["Ga", "2a", 0, 0.0605, 0], ["Ga", "2a", 0.2491, 0.4251, 0.508], ["Ga", "2a", 0.3703, 0.2469, 0.2424], ["Ga", "2a", 0.5044, 0.0726, 0.0022], ["Sn", "2a", 0.8489, 0.3677, 0.1984], ["S", "2a", 0.0916, 0.0642, 0.1915], ["S", "2a", 0.2163, 0.2435, 0.9294], ["S", "2a", 0.3629, 0.4198, 0.6924], ["S", "2a", 0.4771, 0.2628, 0.4367], ["S", "2a", 0.6029, 0.0608, 0.1935], ["S", "2a", 0.7325, 0.2586, 0.9565], ["S", "2a", 0.9626, 0.2702, 0.4358]], "relaxed_in": "r²SCAN", "starting_structure": "a measured one from the Crystallography Open Database"}, "ground_state": {"method": "r²SCAN", "program": "our DFT code", "energy_above_hull_meV_per_atom": 0, "magnetic_order": "none"}, "notes_on_the_results": {"notes": ["Charges from +2 to −4 were calculated, in a supercell of 48 atoms whose images lie 9.7 Å apart. There, at one mean-value k-point, away from Γ, VASP relaxed 21 defect structures with PBEsol, and then, with r²SCAN, the best at each charge that the defect held. A relaxation stops, often at its first step in the second functional, once it is predicted to gain under 4 meV more in the first or 8 meV in the second, and that gain is counted. One that runs out of steps may have up to 50 meV left. The size correction (after Kumagai and Oba) uses a static permittivity of 8 to 21 by axis. Of three sites it is on the one that is lowest at a charge of +2, by 0.31 and 0.94 eV in PBEsol. Its other charges were started only there, and on another site its levels may differ. Of the seven sites that S has, only three were calculated.", "As the Fermi level rises through the gap, the defect's charge goes from +2 to 0, then −2. (+2/0) lies 0.90 eV above the valence-band top and 2.34 eV below the conduction-band bottom. It takes more than one electron at once (negative U), and there the charge +1 lies 0.54 eV higher. (0/−2) lies 2.57 eV above the valence-band top and 0.68 eV below the conduction-band bottom. It takes more than one electron at once, but there the charge −1 lies 0.03 eV higher, so near that a negative U isn't shown.", "Counting from the valence-band top, the study from r²SCAN's energies, in the same gap, has (+2/0) at 0.80 eV; (0/−1) at 2.44 eV; (−1/−2) at 2.51 eV.", "At a charge of +2, its 2 nearest Ga (at first 2.22 Å away) move about 0.7 Å outwards. At a charge of 0, its 2 nearest Ga (at first 2.22 Å away) move about 0.4 Å inwards. At a charge of −2, its 2 nearest Ga (at first 2.22 Å away) move by 0.3 to 0.7 Å inwards.", "HSE06 often makes so wide a gap too narrow, by a few tenths of an eV or, in the widest, by over 2 eV, so levels may lie further from one edge or both than is given, and one just inside the true gap may be missed."]}, "run_times": {"this_property": ["Our DFT code, r²SCAN single point (24 atoms, 24 k-points): 23 s on 4 vCPUs (AMD EPYC).", "Our DFT code, HSE06 single point with band energies (24 atoms, 24 k-points, bands at 2 k-points): 3.1 min on 32 vCPUs (AMD EPYC).", "Our DFT code, r²SCAN single point with band energies (24 atoms, 36 k-points, bands at 4 k-points): 13 s on 16 vCPUs (AMD EPYC).", "Our DFT code, r²SCAN DFPT Γ-point phonons, permittivity and Born charges with their ground state (24 atoms, 36 k-points, further k-points of its own for the field's response): 2.8 min on 16 vCPUs (AMD EPYC).", "pydefect, finite-size charge corrections, 36 runs: 2 to 4 s each on 4 vCPUs, summing to 96 s.", "Its runs, timed or not, include those on the perfect crystal, and the semilocal search for the defect's structures."]}}